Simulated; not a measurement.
{"formula": "Sr2PtAl3", "space_group": "P6_3/mmc", "property": "orbital make-up of the electronic states", "method": {"name": "r²SCAN, with Löwdin's projections of the states", "program": "our DFT code", "known_error": "In our tests on 61 crystals, our DFT code and VASP agreed within 0.05 eV on a centre and 1 point on a share nine times in ten, but another choice of orbitals often changes a share by 10 to 60% of itself, and typically moves a centre by 0.1 eV, or by 0.3 for an early metal's d and 0.7 for a metal's p."}, "notes": ["Our DFT code projects the states on free atoms' orbitals, made orthogonal by Löwdin's method, and our own script averages over energy, so counts and shares are approximate.", "A shell's centre is the mean energy of the middle 80% of its filled states, over all its element's atoms, and its marks are the means around their 10% and 90% points. Its count includes its share of the bonds, so a formally empty shell has one too.", "Energies are from the Fermi level, and states are counted down to −12 eV, or −17 for Al 3p. A shell may have gaps between its marks, so its centre is a mean and needn't be a level. Weight in a distant band can pull a mark far out, and the centre too.", "Densities of states are of both spins, and are converged to about 5%, except beside narrow peaks and in dips. Those at the Fermi level are averaged over about 0.1 eV, so beside a steep edge they take in its tail.", "The rest of the states lies in shells that aren't named, such as most elements' outer s, or in no orbital, as between the atoms. Most metals' empty p shells aren't projected on, so their neighbours' counts and shares take in part of that weight.", "The empty d shell of Sr is projected on for the shares, and not for the counts.", "The d shell of Sr is wide enough to take in part of the neighbours' states, so its weight at the Fermi level can be too high.", "These states are calculated without spin–orbit coupling, which would split Pt 5d."], "values": {"filled_shells": {"Pt 5d": {"electrons_per_atom": 9.1, "centre_eV": -3.63, "lower_mark_eV": -5.0, "upper_mark_eV": -2.5}, "Al 3p": {"electrons_per_atom": 2.6, "centre_eV": -2.55, "lower_mark_eV": -6.1, "upper_mark_eV": -0.5}}, "states_at_the_fermi_level_per_eV_per_atom": 0.3, "mean_states_per_eV_per_atom_in_ranges_from_the_fermi_level": {"−1.5 to 0 eV": 0.47, "−0.3 to 0 eV": 0.32, "0 to 0.3 eV": 0.38, "0 to 1.5 eV": 0.46}, "shares_at_the_fermi_level_percent": {"Al 3p": 46, "Sr 4d": 34, "Pt 5d": 9, "the rest": 12}, "states_at_the_fermi_level_per_eV_per_atom_of_its_element": {"Sr 4d": 0.3, "Pt 5d": 0.16, "Al 3p": 0.28}}, "structure": {"cell": {"a": 5.892, "c": 8.813}, "sites": [["Sr", "4f", "1/3", "2/3", 0.0519], ["Pt", "2a", 0, 0, 0], ["Al", "6h", 0.8459, 0.6918, 0.25]], "relaxed_in": "r²SCAN", "starting_structure": "a calculated one from the Alexandria database"}, "ground_state": {"method": "r²SCAN", "program": "our DFT code", "energy_above_hull_meV_per_atom": 67, "magnetic_order": "none"}, "notes_on_the_results": {"notes": ["Within 1.5 eV of the Fermi level the density of states, per eV and atom and averaged over about 0.1 eV, is highest (0.83) at +1.30 eV. Within 1.5 eV of the Fermi level it is lowest (0.24) at +0.60 eV."]}, "run_times": {"this_property": ["Our DFT code, r²SCAN single point with density of states, 2 runs (12 atoms, 196 k-points, 1,352-point k-mesh for the density of states): 14 to 16 s each on 16 vCPUs (AMD EPYC).", "Of these, the runs added for the analysis of the shells (methods run: r²SCAN) used 4.3 vCPU-minutes.", "Of these, the runs added for the analysis of the Fermi level (methods run: r²SCAN) used 3.7 vCPU-minutes.", "A calculation may also rest on runs that weren't added for it."]}}